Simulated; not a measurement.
{"formula": "FeNbN", "space_group": "P4/nmm", "property": "magnetic ground state among collinear orders", "method": {"name": "r²SCAN", "program": "dft", "known_error": "On metals of V to Ni other than oxides and halides in our tests, it told rightly whether a magnet has a net moment or is an antiferromagnet in 82 of 96, made strong magnets' net moments 14% too large on average, and gave moments to 13 of 22 that have no magnetic order. Its competing phases and elements may have used any of our builds. Put on one zero, their energies agreed within 0.13 meV per atom in nine of ten, but about one magnetic run in fifty ended in another state."}, "notes": ["The moments are spins alone, and a site's is that within a sphere whose radius is about 0.4 of its atom's shortest bond.", "Moments that are too large can reverse the polarisation's sign, as they do in iron.", "In our tests r²SCAN made most magnetic metals' net moments too large, a few by over half. A weak moment can be several times too large, and even a large one may not be real.", "r²SCAN puts the magnetic metals Cr, Fe and Co too low in energy beside many of their compounds, so this crystal's energy above the hull may be too high."], "caution": "Some of these results are doubtful; see the notes after them.", "structure": {"origin_choice": 2, "cell": {"a": 3.03, "c": 7.279}, "sites": [["Fe", "2c", 0.25, 0.25, 0.0849], ["Nb", "2c", 0.25, 0.25, 0.6794], ["N", "2c", 0.25, 0.25, 0.3659]], "relaxed_in": "r²SCAN", "starting_structure": "a calculated one from the Alexandria database"}, "values": {"magnetic_order": "ferromagnetic", "kind_of_order_is_decided_in_this_method": true, "net_moment_μB_per_formula_unit": 2.17, "magnetisation_T": 0.76, "site_moments_μB": {"Fe": 2.46, "Nb": -0.15}, "spin_polarisation_at_fermi_level_percent": -47, "list_of_orders": [{"order": "parallel spins", "energy_meV_per_magnetic_atom": 0}, {"order": "spins opposed in none of the Fe–Fe pairs at 2.47 Å, all at 6.42 Å and all at 7.28 Å", "energy_meV_per_magnetic_atom": 10.6}, {"order": "spins opposed in 1/4 of the Fe–Fe pairs at 2.47 Å, 1/4 at 6.42 Å and none at 7.28 Å", "energy_meV_per_magnetic_atom": 200}, {"order": "spins opposed in half of the Fe–Fe pairs at 2.47 Å, half at 6.42 Å and all at 7.28 Å", "energy_meV_per_magnetic_atom": 323}, {"order": "spins opposed in all of the Fe–Fe pairs at 2.47 Å, none at 6.42 Å and all at 7.28 Å", "energy_meV_per_magnetic_atom": 458}]}, "ground_state": {"method": "r²SCAN", "program": "dft", "energy_above_hull_meV_per_atom": 70}, "notes_on_the_results": {"notes": ["By their coarse meshes of k-points, the list's energies can be several meV off.", "The polarisation is averaged over about 0.1 eV, and is negative since it favours the minority spin.", "The pairs that N bridges at over 140° are Nb–N–Nb at 4.28 Å (162°), all parallel; and Fe–N–Nb at 4.33 Å (180°), all opposed.", "This is the lowest state found from 11 collinear starts. The list's distances and energies, per Fe, are from rougher runs with fewer k-points, on the structure relaxed from parallel spins. With the two compared states relaxed and with the full k-points, the best other state lies 11.4 meV per Fe higher. The list leaves out further states, from +326 up."]}}